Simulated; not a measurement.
{"formula": "BaCaFe4O7", "space_group": "Cc", "property": "barrier to an ion's migration", "of": {"ion": "O", "charge": -2, "mechanism": "vacancy", "path": "the easiest"}, "method": {"name": "a search for hops in the learned potential PET-OMat, which gave no path to be calculated in r²SCAN+U (U = 2.5 eV on Fe)", "program": "UPET 0.3.1 and ASE 3.30", "known_error": "For doubly charged ions in magnets we have compared only two barriers with measurements, and r²SCAN+U was within the measured range for Co in CoO, and 0.4 eV above it for Ni in NiO, where half of that came from a saddle that ended in a higher electronic state."}, "notes": ["Within one search, any second potential only recalculates the energies, with no atom moved, and its figures aren't given here.", "The remaining notes are on the crystal's structure and ground state.", "In our tests on oxides, the gap in r²SCAN with a U missed measured ones by 0.5 eV on average, and was about as often too wide as too narrow.", "r²SCAN+U can choose the wrong magnetic order, or give one to a crystal that really has none.", "With a U, an order of the d orbitals can distort a crystal far more than it really does."], "caution": "The crystal's structure or ground state is in some doubt; see the notes after the results.", "structure": {"cell": {"a": 6.433, "b": 10.957, "c": 10.348, "beta": 91.28}, "sites": [["Ba", "4a", 0, 0.1693, 0], ["Ca", "4a", 0.0056, 0.1697, 0.624], ["Fe", "4a", 0.0089, 0.4933, 0.5615], ["Fe", "4a", 0.2656, 0.0868, 0.3144], ["Fe", "4a", 0.2804, 0.4255, 0.8165], ["Fe", "4a", 0.4738, 0.1828, 0.809], ["O", "4a", 0.002, 0.5, 0.2454], ["O", "4a", 0.0421, 0.0166, 0.7771], ["O", "4a", 0.2453, 0.2444, 0.2493], ["O", "4a", 0.269, 0.4592, 0.0025], ["O", "4a", 0.277, 0.2822, 0.7117], ["O", "4a", 0.3046, 0.1023, 0.495], ["O", "4a", 0.4302, 0.1578, 0.9912]], "relaxed_in": "r²SCAN+U (U = 2.5 eV on Fe)", "starting_structure": "a calculated one from the Open Quantum Materials Database"}, "values": {"barrier_eV": null}, "ground_state": {"method": "r²SCAN+U", "program": "dft", "energy_above_hull_meV_per_atom": 23, "magnetic_order": "antiferromagnetic"}, "notes_on_the_results": {"notes": ["No barrier is given, since in the learned potential PET-OMat the atoms round the vacancy rearrange too far for it to be followed from site to site, which can be a sign that the crystal itself is unstable. That rests on structures that the potential relaxed and DFT didn't.", "The remaining notes are on the crystal's structure and ground state.", "The crystal's relaxation began in space group P31c with 26 atoms in the primitive cell, and didn't keep that symmetry.", "Started from a learned potential's guess instead, DFT relaxes the crystal into another form, with space group Cc and 13.99 Å³ per atom, which is 3 meV per atom lower.", "The lowest calculated mixture of competing phases rests on the fitted energy of Fe, with which that metal's compounds are usually off by 0.1 eV for each of its atoms, and seldom by over 0.3. Alloys and other metal-rich compounds of Fe are left out in r²SCAN+U, and one of them might lower the mixture."]}, "run_times": {"this_property": ["The learned potential PET-OMat, relaxations and nudged elastic bands for a vacancy's hops, unfinished (103 atoms): 4.2 h on 16 vCPUs (Intel Xeon)."]}}